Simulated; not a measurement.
{"formula": "CaInSe2", "space_group": "P4/mmm", "property": "orbital make-up of the electronic states", "method": {"name": "r²SCAN+rVV10, with Löwdin's projections of the states", "program": "our DFT code", "known_error": "In our tests on 61 crystals, our DFT code and VASP agreed within 0.05 eV on a centre and 1 point on a share nine times in ten, but another choice of orbitals often changes a share by 10 to 60% of itself, and typically moves a centre by 0.1 eV, or by 0.3 for an early metal's d and 0.7 for a metal's p."}, "notes": ["Our DFT code projects the states on free atoms' orbitals, made orthogonal by Löwdin's method, and our own script averages over energy, so counts and shares are approximate.", "A shell's centre is the mean energy of the middle 80% of its filled states, over all its element's atoms, and its marks are the means around their 10% and 90% points. Its count includes its share of the bonds, so a formally empty shell has one too.", "Energies are from the Fermi level, and states are counted down to −17 eV. A shell may have gaps between its marks, so its centre is a mean and needn't be a level. Weight in a distant band can pull a mark far out, and the centre too.", "Densities of states are of both spins, and are converged to about 5%, except beside narrow peaks and in dips. Those at the Fermi level are averaged over about 0.1 eV, so beside a steep edge they take in its tail.", "The rest of the states lies in shells that aren't named, such as most elements' outer s, or in no orbital, as between the atoms. Most metals' empty p shells aren't projected on, so their neighbours' counts and shares take in part of that weight.", "The empty d shell of Ca is projected on for the shares, and not for the counts.", "The d shell of Ca is wide enough to take in part of the neighbours' states, so its weight at the Fermi level can be too high.", "These states are calculated without spin–orbit coupling, which would split In 5p and Se 4p."], "structure": {"cell": {"a": 4.137, "c": 5.942}, "sites": [["Ca", "1a", 0, 0, 0], ["In", "1d", 0.5, 0.5, 0.5], ["Se", "1b", 0, 0, 0.5], ["Se", "1c", 0.5, 0.5, 0]], "relaxed_in": "r²SCAN+rVV10", "starting_structure": "a calculated one from the Alexandria database"}, "values": {"filled_shells": {"In 5s": {"electrons_per_atom": 1.4, "centre_eV": -4.76, "lower_mark_eV": -8.7, "upper_mark_eV": -0.4}, "In 5p": {"electrons_per_atom": 1.5, "centre_eV": null, "lower_mark_eV": null, "upper_mark_eV": -1.8}, "Se 4p": {"electrons_per_atom": 4.9, "centre_eV": -3.39, "lower_mark_eV": -5.4, "upper_mark_eV": -2.2}}, "states_at_the_fermi_level_per_eV_per_atom": 0.28, "mean_states_per_eV_per_atom_in_ranges_from_the_fermi_level": {"−1.5 to 0 eV": 0.14, "−0.3 to 0 eV": 0.23, "0 to 0.3 eV": 0.29, "0 to 1.5 eV": 0.17}, "shares_at_the_fermi_level_percent": {"In 5s": 41, "Se 4p": 37, "In 5p": 12, "Ca 3d": 4, "the rest": 5}, "states_at_the_fermi_level_per_eV_per_atom_of_its_element": {"Ca 3d": 0.044, "In 5s": 0.46, "In 5p": 0.14, "Se 4p": 0.21}}, "ground_state": {"method": "r²SCAN+rVV10", "program": "our DFT code", "energy_above_hull_meV_per_atom": 67, "magnetic_order": "none"}, "notes_on_the_results": {"notes": ["Part of In 5p lies far down, among the s bands, which pull its lower mark down to −13.7 eV, and can pull its centre too, which comes out at −5.90 eV, so neither is given as a value.", "Within 1.5 eV of the Fermi level the density of states, per eV and atom and averaged over about 0.1 eV, is highest (0.29) at +0.10 eV. It stays above half of that from −0.53 to +0.93 eV. Within 1.5 eV of the Fermi level it is lowest (0.047) at +1.30 eV."]}, "run_times": {"this_property": ["Our DFT code, r²SCAN+rVV10 single point with density of states, 2 runs (4 atoms, 486 k-points, 2,816-point k-mesh for the density of states): 22 to 23 s each on 4 vCPUs (AMD EPYC).", "Of these, the runs added for the analysis of the shells (methods run: r²SCAN+rVV10) used 88 vCPU-seconds.", "Of these, the runs added for the analysis of the Fermi level (methods run: r²SCAN+rVV10) used 92 vCPU-seconds.", "A calculation may also rest on runs that weren't added for it."]}}